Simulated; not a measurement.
{"formula": "C13H9Cl2NO3S", "space_group": "P-1", "property": "refractive index and optical absorption", "method": {"name": "r²SCAN+rVV10 by independent particles, moved to HSE06's gap, without excitons, local fields, phonons or spin–orbit coupling", "program": "dft", "known_error": "In our tests on three crystals of molecules or rare-gas atoms the refractive index was 6 to 9% too high, partly because their relaxed cells are denser than the measured ones."}, "notes": ["Local fields, which are strong in a molecule or a molecular ion, would lower the index most along its bonds, and can halve the birefringence, though they hardly changed a carbonate's.", "The onsets rest on HSE06's gap, which is too narrow in such crystals, and leave out excitons, which lower a real edge and so take back much of that error, or reverse it. In our two tests, that gap lay 0.3 and 0.4 eV above the measured edge of absorption.", "Coordinates of k are in the reciprocal axes of the conventional cell.", "The remaining notes are on the crystal's structure and ground state.", "In a crystal of molecules, the gap in r²SCAN+rVV10 was typically 35 to 45% narrower than by G₀W₀ in our tests."], "structure": {"cell": {"a": 6.22, "b": 10.296, "c": 10.804, "alpha": 79.46, "beta": 73.33, "gamma": 84.61}, "sites": [["C", "2i", 0.0081, 0.1727, 0.0219], ["C", "2i", -0.008, 0.5173, 0.7349], ["C", "2i", 0.0032, 0.3947, 0.8319], ["C", "2i", 0.1538, 0.7018, 0.1429], ["C", "2i", 0.151, 0.8126, 0.0483], ["C", "2i", 0.1638, 0.2685, 0.9988], ["C", "2i", 0.16, 0.3791, 0.9039], ["C", "2i", 0.1678, 0.8939, 0.5946], ["C", "2i", 0.2347, 0.9888, 0.6504], ["C", "2i", 0.2961, 0.7767, 0.5803], ["C", "2i", 0.4265, 0.9611, 0.694], ["C", "2i", 0.447, 0.1568, 0.3182], ["C", "2i", 0.4889, 0.7504, 0.623], ["H", "2i", 0.0107, 0.0862, 0.0956], ["H", "2i", 0.0172, 0.9097, 0.5619], ["H", "2i", 0.1394, 0.0818, 0.6606], ["H", "2i", 0.2773, 0.688, 0.1979], ["H", "2i", 0.2733, 0.8874, 0.0286], ["H", "2i", 0.2857, 0.2604, 0.0543], ["H", "2i", 0.2969, 0.4569, 0.6133], ["H", "2i", 0.3, 0.1774, 0.2823], ["H", "2i", 0.4112, 0.341, 0.3875], ["O", "2i", 0.015, 0.7066, 0.4696], ["O", "2i", 0.1571, 0.3976, 0.2463], ["O", "2i", 0.4079, 0.6157, 0.4084], ["N", "2i", 0.1654, 0.5252, 0.6208], ["S", "2i", 0.2156, 0.6587, 0.5058], ["Cl", "2i", 0.3485, 0.501, 0.879], ["Cl", "2i", 0.5106, 0.0763, 0.7671]], "relaxed_in": "r²SCAN+rVV10", "starting_structure": "a measured one from the Crystallography Open Database"}, "values": {"refractive_index_at_long_wavelengths": 1.78, "electronic_permittivity": 3.18, "refractive_index_at_589_nm": 1.83, "refractive_index_at_589_nm_by_polarisation": {"at 40° from c": 1.67, "at 47° from b": 1.85, "at 44° from a": 1.95}, "birefringence_at_long_wavelengths": 0.243, "birefringence_at_589_nm": 0.276, "abbe_number": 25, "onset_of_direct_absorption_at_1_per_μm_eV": 4.6, "onset_above_band_gap_eV": 0.07, "onset_of_direct_absorption_at_10_per_μm_eV": 4.98, "direct_absorption_at_589_nm_per_μm": 0, "efficiency_of_an_ideal_solar_cell_0.5_μm_thick_by_direct_absorption_percent": 0.0}, "ground_state": {"method": "r²SCAN+rVV10", "program": "dft", "energy_above_hull_meV_per_atom": 297, "magnetic_order": "none"}, "notes_on_the_results": {"notes": ["Every transition is moved up by 0.82 eV, which makes the least direct gap 4.60 eV, as in HSE06. The band gap in HSE06 is 4.53 eV, and without phonons nothing is absorbed between the two.", "The transition across r²SCAN+rVV10's least direct gap, at a point near k = (0.14, 0.48, 0.5), is weak: its Kane energy 2|p|²/m is 0.08 eV, as a mean over polarisations. The first transition at that point whose mean Kane energy is 1 eV or more lies 0.45 eV higher.", "Some polarisation reaches 1 per μm at 4.60 eV, and at 5.02 eV all of them do, a spread of 0.42 eV. The first polarisation lies at 26° from c and the last at 27° from a, 58° apart. In between, the strongest absorption falls back to 0.11 per μm, at 4.87 eV.", "Up to 12 eV, the mean ε₂, smoothed by 0.1 eV, has 5 peaks, of which the lowest in energy and the most prominent are 5.0 at 5.3 eV, 4.7 at 5.7 eV, 4.7 at 6.1 eV and 3.5 at 10.7 eV.", "The remaining notes are on the crystal's structure and ground state.", "Its volume ends 6% smaller than in the measured structure from which it began. The calculation leaves out thermal and zero-point expansion."]}, "run_times": {"this_property": ["HSE06 single point with band energies (58 atoms, 12 k-points, bands at 8 k-points): 45 s on 32 vCPUs (Intel Xeon).", "r²SCAN+rVV10 single point with independent-particle optics (58 atoms, 32 k-points, 254 bands, k·p interpolation between the k-points): 55 s on 16 vCPUs (Intel Xeon).", "r²SCAN+rVV10 single point with independent-particle optics (58 atoms, 32 k-points, 1 k-point for the optics, 91 empty bands): 77 s on 16 vCPUs (Intel Xeon).", "Together these used 59 vCPU-minutes."]}}